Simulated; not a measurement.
{"formula": "Ti2Mo4Ge3C3", "space_group": "C2/c", "property": "electric field gradients and quadrupole couplings", "method": {"name": "r²SCAN", "program": "dft", "known_error": "In our tests on 74 crystals, 83 quadrupole couplings of various elements lay typically 10% from the measured ones, and within 25% four times in five, though small ones can be far off."}, "notes": ["The gradients are for atoms at rest. Vzz is the tensor's principal value of largest size. A coupling is the size of eQVzz/h, for the isotope's tabulated quadrupole moment Q (Stone, IAEA, INDC(NDS)-0833, 2021). A site's number counts its element's sites in the structure's order."], "caution": "Some of these results are doubtful; see the notes after them.", "structure": {"cell": {"a": 9.417, "b": 5.471, "c": 12.713, "beta": 104.22}, "sites": [["Ti", "8f", 0.0529, 0.0841, 0.9047], ["Mo", "8f", 0.1123, 0.4183, 0.0875], ["Mo", "8f", 0.2202, 0.4154, 0.4125], ["Ge", "4e", 0, 0.5762, 0.25], ["Ge", "8f", 0.1704, 0.0883, 0.2488], ["C", "4c", 0.25, 0.25, 0], ["C", "8f", 0.0799, 0.2405, 0.4998]], "relaxed_in": "r²SCAN", "starting_structure": "a calculated one from the Open Quantum Materials Database"}, "values": {"sites": {"Ti": {"Vzz_1e21_V_per_m2": 0.5, "asymmetry": 0.93, "Vzz_axis": "at 44° to its shortest bond (to C)", "isotope": "49Ti", "quadrupole_coupling_size_MHz": 3.01, "highest_NQR_line_MHz": 0.585}, "Mo1": {"Vzz_1e21_V_per_m2": 0.66, "asymmetry": 0.56, "isotope": "95Mo", "quadrupole_coupling_size_MHz": 0.351, "highest_NQR_line_MHz": 0.1}, "Mo2": {"Vzz_1e21_V_per_m2": -0.74, "asymmetry": 0.3, "isotope": "95Mo", "quadrupole_coupling_size_MHz": 0.393, "highest_NQR_line_MHz": 0.116}, "Ge1": {"Vzz_1e21_V_per_m2": -15.4, "asymmetry": 0.15, "isotope": "73Ge", "quadrupole_coupling_size_MHz": 73.0, "highest_NQR_line_MHz": 12.1}, "Ge2": {"Vzz_1e21_V_per_m2": -15.5, "asymmetry": 0.1, "isotope": "73Ge", "quadrupole_coupling_size_MHz": 73.5, "highest_NQR_line_MHz": 12.2}, "C1": {"Vzz_1e21_V_per_m2": -0.24, "asymmetry": 0.88}, "C2": {"Vzz_1e21_V_per_m2": 0.37, "asymmetry": 0.32}}}, "ground_state": {"method": "r²SCAN", "program": "dft", "energy_above_hull_meV_per_atom": 76, "magnetic_order": "none"}, "notes_on_the_results": {"notes": ["At Mo1, Mo2, Ge1, Ge2, C1 and C2, a coarser mesh of k-points may change the gradient by up to a quarter, or by 0.04 × 10²¹ V/m² where it is small.", "Where the asymmetry is near 1, Vzz's sign and axis say little."]}, "run_times": {"this_property": ["r²SCAN single point with electric field gradients, 2 runs (24 atoms): 41 s (288 k-points) and 57 s (576 k-points) on 16 vCPUs (Intel Xeon)."]}}